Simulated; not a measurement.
{"formula": "K5GaSn2", "space_group": "P2_1/m", "property": "relaxed structure and formation energy", "method": {"name": "r²SCAN", "program": "dft", "known_error": "On alloys and other crystals with few anions or none in our tests, it missed measured formation enthalpies by 0.05 eV per atom and volumes by 1.5% on average. Its competing phases and elements may have used any of our builds. Put on one zero, their energies agreed within 0.13 meV per atom in nine of ten, but about one magnetic run in fifty ended in another state."}, "notes": ["A learned potential took the relaxation's first steps, and DFT finished it. No distortion of lower symmetry was looked for, except any that an order of spins or orbitals brings, so the crystal may be unstable against one.", "The values with spin–orbit coupling rest on a further run, with no atom moved. All the others leave it out.", "The hull is built from a list of measured and predicted phases of these elements, in the same method. Most of those were relaxed by a learned potential and then loosely by DFT, which in a few left the potential's cell as it was.", "A label such as K1 counts that element's sites, in the structure's order.", "The formation energy is relative to bcc K, α-Ga and grey Sn.", "Our list of phases has no other structure of this formula, so none was compared."], "caution": "Some of these results are doubtful; see the notes after them.", "values": {"formation_energy_eV_per_atom": -0.264, "energy_above_hull_meV_per_atom": 0, "cohesive_energy_eV_per_atom": 1.97, "band_gap_eV": 0.47, "gap_is_direct": false, "least_direct_gap_eV": 0.64, "density_g_per_cm3": 2.46, "volume_Å3_per_atom": 42.41, "magnetic_order": "none", "formation_energy_with_spin_orbit_eV_per_atom": -0.265, "band_gap_with_spin_orbit_eV": 0.42, "least_direct_gap_with_spin_orbit_eV": 0.58, "dimensions_of_bonding": 3, "is_polar": false, "nearest_neighbours_Å": {"Ga–Sn": 2.54, "K–Sn": 3.47}, "neighbours": {"K1": "3 Sn (1 at 3.47, 1 at 3.49 and 1 at 3.51 Å) and 6 K (2 at 4.14, 2 at 4.23 and 2 at 4.27 Å)", "K2": "3 Sn (1 at 3.66, 1 at 3.82 and 1 at 3.94 Å), 7 K at 3.67 to 4.47 Å and 2 Ga at 3.69 Å [1 more Ga at 4.17 Å]", "K3": "4 Sn at 3.66 to 4.13 Å, 7 K at 3.75 to 4.32 Å and 1 Ga at 4.09 Å", "Ga": "2 Sn at 2.54 Å (177° apart) and 8 K (4 at 3.69, 2 at 4.09 and 2 at 4.17 Å)", "Sn1": "1 Ga at 2.54 Å and 9 K at 3.49 to 4.13 Å", "Sn2": "1 Ga at 2.54 Å and 8 K at 3.47 to 3.82 Å"}, "lowest_mixture_of_other_formulas": [{"formula": "KSn", "space_group": "I4_1/acd", "share_of_atoms": 0.5, "formation_energy_eV_per_atom": -0.374, "structure_is_from": "the Materials Project"}, {"formula": "K", "share_of_atoms": 0.292}, {"formula": "K2Ga3", "space_group": "I4/mmm", "share_of_atoms": 0.208, "formation_energy_eV_per_atom": -0.231, "structure_is_from": "the Materials Project"}], "energy_above_that_mixture_meV_per_atom": -28}, "structure": {"cell": {"a": 6.403, "b": 10.92, "c": 9.879, "beta": 100.8}, "sites": [["K", "2e", 0.049, 0.25, 0.4939], ["K", "4f", 0.1919, 0.5818, 0.8945], ["K", "4f", 0.4024, 0.5781, 0.3064], ["Ga", "2e", 0.3081, 0.25, 0.1041], ["Sn", "2e", 0.1236, 0.25, 0.8533], ["Sn", "2e", 0.5111, 0.25, 0.3507]], "relaxed_in": "r²SCAN", "before_relaxation": {"source": "a guess, made by putting other elements into another crystal's structure, and relaxing or resizing it with learned potentials", "space_group": "P2_1/m", "cell": {"a": 6.459, "b": 11.004, "c": 9.754, "beta": 99.96}, "sites": [["K", "2e", 0.0478, 0.25, 0.4937], ["K", "4f", 0.1869, 0.5803, 0.8916], ["K", "4f", 0.4062, 0.5783, 0.308], ["Ga", "2e", 0.3097, 0.25, 0.1027], ["Sn", "2e", 0.1213, 0.25, 0.855], ["Sn", "2e", 0.5119, 0.25, 0.3476]]}}, "notes_on_the_results": {"notes": ["With a gap as narrow as this crystal's, r²SCAN can put the wrong valley lowest, as it does in Ge.", "The relaxed crystal is itself among the listed phases, one built by analogy with a form of Na₅GaGe₂.", "No moments survive from a start with parallel spins.", "The band gap is indirect, from the zone-boundary point k = (0, 0, 0.5) to Γ. The least direct gap lies at Γ. Here k is in the reciprocal axes of the conventional cell.", "In r²SCAN, a gap as narrow as this crystal's is often half the real one, or less."]}, "run_times": {"relaxation_and_ground_state": ["The learned potential PET-MAD, first guess at the structure, which DFT may not use (16 atoms): 9 s on 4 vCPUs (AMD EPYC).", "r²SCAN single point, 2 runs (16 atoms): 11 s (20 k-points) and 42 s (12 k-points, spin-polarised) on 4 vCPUs (Intel Xeon).", "r²SCAN relaxation, 2 runs (16 atoms): 16 s (60 k-points, 2 steps) and 27 s (36 k-points, 6 steps) on 16 vCPUs (Intel Xeon).", "r²SCAN single point with band energies, 3 runs (16 atoms, 45 k-points): from 15 s (bands at 30 k-points) to 39 s (bands at 96 k-points) on 16 vCPUs, summing to 70 s.", "r²SCAN+SOC single point with band energies (16 atoms, 20 k-points, bands at 12 k-points): 38 s on 16 vCPUs (Intel Xeon).", "Together these used 44 vCPU-minutes."]}}